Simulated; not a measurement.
{"fragment": "Al(N(CH3)2)3", "formula": "AlC6H18N3", "face": "θ-CuAl₂(101)", "about": "Part of a network of reactions for the thermal atomic layer deposition of CuAl2 on itself. The slab was cut from the crystal at rev-vdW-DF2's lattice (a = 6.044, c = 4.870 Å), and is 6.3 Å thick, with its lowest 42% of atoms held and Al and Cu outermost. In rev-vdW-DF2 its surface energy is 20% above that of the lowest face that was tried, (001), at chemical potentials midway between those of the film's equilibria with its two neighbouring solids. In rev-vdW-DF2's tests of this slab with Cl, CO and an adatom, a finer k-mesh than the energies' moved an energy of adsorption by up to 0.03 eV (2.5%), a wider cell (where the site was the same) by 0.01 eV (1.1%), and more held layers by 0.11 eV (10.4%), where the percentages are of those energies' mean size. By rev-vdW-DF2's static energies this ending would take up more Al even at the film's Al-poor limit, so a lone fragment here binds to a face that would probably be partly covered. The film is taken to be this form of the crystal, though it may grow in another, or be amorphous.", "method": "Plane-wave PAW DFT. rev-vdW-DF2 made the structures and vibrations, from starts that learned potentials proposed, and r²SCAN+rVV10, optB88-vdW and RPBE are single points on those structures. optB88-vdW is close kin to rev-vdW-DF2, so their agreement shows little, and RPBE has no dispersion, so it binds large fragments too weakly. A star marks what is adsorbed. Each fragment is alone in its cell on a clean face, where a film that grows is crowded and rough. Energies are electronic, with no zero-point energy unless they say so. The slab is Al64Cu32, with its lowest 40 atoms held, in a cell of 1.88 nm² by 25 Å, with a dipole correction. Its k-mesh is 2×2 shifted for structures and 2×2 shifted for energies, which are extrapolated from a Gaussian smearing of 0.2 eV. Each energy had a search for lower electronic states. rev-vdW-DF2's also tested for a magnet, and the other methods have spin only where it found one. Free molecules and solids were relaxed in rev-vdW-DF2 too, in cells and meshes of their own, and each method has one cutoff for them and the slab. Atoms count as bonded within 1.22 times the sum of their covalent radii plus 0.1 Å, and hollows of different stacking aren't told apart. Wavenumbers are with the slab held still, so by the reduced mass the stretch of a bond to one of its atoms is too low, by up to about half where that atom is much the lighter.", "search": "The learned potential PET-MAD relaxed 112 starts, which were made by bringing the free molecule down onto the face, and as that could put its centre on the slab, 72 more that were docked. It then tried 96 changes to the lowest. Another learned potential relaxed 144 more starts. DFT relaxed 4 of the proposed structures.", "known_errors": ["Against 9 binding energies of H, O and small molecules on Ru, Rh and Ir, derived from measurements, the mean absolute error was 0.33 eV (29% of the mean size) in rev-vdW-DF2, 0.49 (43%) in r²SCAN+rVV10, 0.33 (29%) in optB88-vdW and 0.29 (25%) in RPBE. In rev-vdW-DF2, all of them were too strong. RPBE's error is mostly that of NH₃ and two alkanes, which it binds too weakly or not at all. In rev-vdW-DF2, 7 differences between them of over 0.2 eV (0.61 on average) were 25% off, and 100% had the right sign. So rev-vdW-DF2 missed our pass mark (0.2 eV and 25%, with differences under 50% off and 85% right in sign). Trends between faces are barely tested. No measured case had a halogen, a precursor or a large ligand, or was on Mo or a compound.", "In all 26 whole reactions that were checked against tabulated enthalpies (of metal halides, carbonyls and RuO₄), all four methods put the way from the gaseous precursor to the film too far uphill, by a mean 1.6 to 1.9 eV a molecule (47% to 57% of the mean size). Their spread doesn't show this error, and how it's shared among the steps is unknown.", "A random 75 early fragments were searched again, about three times as hard and from another seed. In rev-vdW-DF2 that found a state over 0.1 eV lower (3% of a mean formation energy) in 6 of them, by at most 0.8 eV. The larger ones among them had had about 50 to 65 starts on PET-MAD, where later ones have 112."], "adsorption_energy_eV": {"reaction": "Al(N(CH3)2)3(g) → Al(N(CH3)2)3*", "rev-vdW-DF2": -2.4, "r²SCAN+rVV10": -2.7, "optB88-vdW": -2.5, "RPBE": -0.72, "range": "1.98 eV, 95% of their mean size (0.30 eV without RPBE)", "signs": "agree"}, "formation_energy_eV": {"reaction": "Al(solid) + 6 CH4(g) + 3 NH3(g) → Al(N(CH3)2)3* + 7.5 H2(g)", "rev-vdW-DF2": 2.57, "r²SCAN+rVV10": 3.02, "optB88-vdW": 2.13, "RPBE": 5.74, "range": "3.61 eV, 107% of their mean size (0.89 eV without RPBE)", "signs": "agree"}, "desorption": {"about": "Whole, by detailed balance with an ideal gas, assuming that every collision sticks with no barrier, on 15 sites a nm². It may react sooner. The adsorbate's atoms vibrate harmonically on a rigid slab, with imaginary modes and those under 50 cm⁻¹ raised to that, which understates the entropy of what is loosely bound.", "°C": [200, 300, 400], "rev-vdW-DF2_zero_point_change_on_adsorbing_eV": 0.04, "free_energy_of_adsorption_at_10_Pa_eV": {"rev-vdW-DF2": [-0.91, -0.61, -0.31], "r²SCAN+rVV10": [-1.21, -0.91, -0.61], "optB88-vdW": [-1.01, -0.71, -0.42], "RPBE": [0.77, 1.07, 1.37]}, "log10_rate_constant_per_s": {"rev-vdW-DF2": [-5.8, -1.6, 1.4], "r²SCAN+rVV10": [-9.1, -4.2, -0.9], "optB88-vdW": [-7.0, -2.5, 0.6], "RPBE": [12.1, 13.2, 14.0], "range": [21.2, 17.4, 14.9], "range_without_RPBE": [3.3, 2.6, 2.3]}}, "in_rev-vdW-DF2": {"bonded": "Al to 2 Al and 1 Cu; N to 1 Al (×2)", "bonds_to_the_slab_Å": {"Al1–Cu(s)": [2.41], "Al1–Al(s)": [2.85, 2.96], "N6–Al(s)": [2.08], "N15–Al(s)": [1.98]}, "own_bonds_Å": {"Al1–N6": 1.96, "C2–N6": 1.48, "N6–C7": 1.49, "Al1–N15": 2.02, "C11–N15": 1.48, "N15–C16": 1.49, "Al1–N24": 1.81, "C20–N24": 1.45, "N24–C25": 1.45}, "bader_charge_e": -0.33, "bader_charges_e": {"Al1": 2.27, "C2": 0.29, "N6": -1.49, "C7": 0.28, "C11": 0.29, "N15": -1.5, "C16": 0.28, "C20": 0.35, "N24": -1.4, "C25": 0.36}, "work_function_eV": {"clean": 4.58, "with_it": 3.94}, "d_band_centre_of_the_bonded_atoms_when_clean_eV": -3.3, "largest_move_of_a_slab_atom_Å": 0.64, "wavenumbers_cm-1": "50 55 60 63 82 105 143 159 164 187 189 192 202 212 222 241 252 255 263 273 283 327 346 365 378 429 463 481 521 626 867 877 971 1011 1014 1055 1070 1075 1076 1079 1085 1121 1131 1136 1162 1195 1199 1253 1379 1385 1390 1403 1408 1412 1412 1415 1419 1419 1427 1428 1434 1444 1450 1451 1459 1469 2827 2832 2853 2866 2887 2899 2903 2905 2951 2952 2957 2958 2959 2968 2969 2990 3000 3032", "poses_and_their_eV_above_it_on_the_structures_mesh": [["Al to 2 Al and 1 Cu; N to 1 Al (×2)", 0.0], ["Al to 2 Al and 1 Cu; N to 1 Al (×2)", 0.08], ["Al to 1 Al and 1 Cu; N to 1 Al (×2)", 0.11]], "structure_Å": "Al1 0.00 0.00 1.93; C2 2.88 -0.06 2.73; H3 3.06 -1.05 2.28; H4 3.84 0.50 2.69; H5 2.60 -0.20 3.79; N6 1.83 0.68 1.99; C7 1.84 2.07 2.53; H8 1.67 2.06 3.62; H9 1.04 2.67 2.06; H10 2.80 2.55 2.31; C11 1.07 -2.84 2.50; H12 0.81 -3.91 2.43; H13 1.22 -2.59 3.57; H14 2.01 -2.70 1.96; N15 -0.01 -2.02 1.91; C16 -1.31 -2.45 2.52; H17 -1.28 -2.31 3.61; H18 -1.50 -3.51 2.29; H19 -2.14 -1.85 2.12; C20 -2.37 1.10 3.17; H21 -2.65 1.19 2.11; H22 -3.10 0.42 3.66; H23 -2.50 2.10 3.64; N24 -1.01 0.62 3.30; C25 -0.59 0.52 4.68; H26 -1.24 -0.17 5.26; H27 0.44 0.13 4.76; H28 -0.62 1.50 5.20; Al(s) 2.06 0.68 -0.07; Cu(s) -0.52 0.38 -0.39; Al(s) -0.10 -2.03 -0.07"}, "run_times": ["a search for a fragment's poses with the learned potential PET-MAD (124 atoms): 2,569 s on 16 vCPUs (AMD EPYC).", "relaxations with a learned potential, and not DFT (124 atoms): 60 s on one shared H100.", "rev-vdW-DF2 relaxation of a slab, 5 runs (96 to 124 atoms): 142 to 630 s each on 16 vCPUs (AMD EPYC, Intel Xeon).", "rev-vdW-DF2 single point on a slab, with a search for lower electronic states, 3 runs (96 to 124 atoms): 40 to 200 s each on 16 vCPUs (AMD EPYC, Intel Xeon).", "r²SCAN+rVV10 single point on a slab, with a search for lower electronic states, 2 runs (96 to 124 atoms): 110 to 136 s each on 16 vCPUs (AMD EPYC, Intel Xeon).", "optB88-vdW single point on a slab, with a search for lower electronic states, 2 runs (96 to 124 atoms): 31 to 56 s each on 16 vCPUs (AMD EPYC).", "RPBE single point on a slab, with a search for lower electronic states, 2 runs (96 to 124 atoms): 27 to 36 s each on 16 vCPUs (AMD EPYC).", "rev-vdW-DF2 force constants of an adsorbate by finite differences in the DFT code, 5 runs (124 atoms): 818 to 1,964 s each on 16 vCPUs (AMD EPYC, Intel Xeon)."]}